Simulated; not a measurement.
{"formula": "FePd3Pt4", "space_group": "I4/mmm", "property": "surface energy and work function", "of": {"face": "(0 0 1)", "terminations": ["2 Pt, with FePd at 1.88 Å beneath it as cut", "2 Pd, with 2 Pt at 2.02 Å beneath it as cut"]}, "method": {"name": "r²SCAN on a slab", "program": "dft", "known_error": "In our r²SCAN tests on four faces of Fe and Ni, work functions were 0.25 to 1.0 eV too low, and Fe's mean surface energy matched measurement; other magnets' are untested."}, "notes": ["The slab was started in the crystal's magnetic order, and no other was tried at the face.", "The surface stress is rough: in our test on one face of a metal, it went from 0.8 to 1.9 N/m with the mesh and the thickness.", "The moments are sizes, for each element's outermost atoms, however deep those lie. Each is within a sphere whose radius is about 0.4 of its atom's shortest bond, so a change in that bond at the face changes the value by that alone.", "The cut breaks 52.7 Pd–Pt (2.79 to 2.83 Å) bonds per nm², for the two new faces together.", "The slab's two sides differ, so its energy and stress are their means, and any pair of numbers is in the order of the terminations.", "The slab is bare and stoichiometric. A learned potential (PET-OMat) chose its cut and starting positions, from which r²SCAN relaxed it, with its middle held. A reconstruction may have been missed, and no other thickness was tried.", "The values leave out spin–orbit coupling.", "The remaining notes are on the crystal's structure and ground state.", "r²SCAN puts the magnetic metals Cr, Fe and Co too low in energy beside many of their compounds, so one that has been made can seem unstable, most of all where that element is among its competing phases.", "r²SCAN can give a metal moments that are too large, or that the real one lacks, and can choose the wrong order."], "structure": {"cell": {"a": 3.897, "c": 15.632}, "sites": [["Fe", "2a", 0, 0, 0], ["Pd", "2b", 0, 0, 0.5], ["Pd", "4e", 0, 0, 0.2521], ["Pt", "8g", 0, 0.5, 0.1205]], "relaxed_in": "r²SCAN", "starting_structure": "a calculated one from the Alexandria database", "slab": {"atoms": 16, "thickness_A": 15.6, "surface_cell": {"a": 3.9, "b": 3.9, "gamma": 90.0}}}, "values": {"mean_surface_energy_J_per_m2": 1.83, "work_function_eV": [5.37, 5.04], "mean_tensile_surface_stress_averaged_over_directions_N_per_m": 2.4, "outer_atoms_move_out_from_slab_middle_A": [{"Pt": -0.03}, {"Pd": -0.04}], "moment_within_spheres_of_topmost_atoms_μB": [{"Pt": 0.38, "Fe": 3.58, "Pd": 0.43}, {"Pt": 0.38, "Fe": 3.56, "Pd": 0.2}], "their_moment_within_spheres_in_the_crystal_μB": [{"Pt": 0.42, "Fe": 3.57, "Pd": 0.47}, {"Pt": 0.42, "Fe": 3.57, "Pd": 0.35}]}, "ground_state": {"method": "r²SCAN", "program": "dft", "energy_above_hull_meV_per_atom": 2, "magnetic_order": "ferromagnetic"}, "run_times": {"this_property": ["The learned potential PET-OMat, first guess at the structure, which DFT may not use (8 atoms): 10 s on 4 vCPUs (AMD EPYC).", "The learned potential PET-OMat, screening and relaxations of candidate slabs, 3 runs (at most 96 atoms): from 29 s (1 face) to 2.4 min (14 faces) on 16 vCPUs, summing to 3.5 min.", "r²SCAN relaxation in a fixed cell, 5 runs (spin-polarised, cell with vacuum): from 77 s (16 atoms, 100 k-points, 5 steps) to 8.1 min (48 atoms, 25 k-points, 4 steps) on 16 vCPUs (Intel Xeon), summing to 20 min.", "r²SCAN single point, 10 runs (spin-polarised): from 43 s (16 atoms, 196 k-points, cell with vacuum) to 10 min (40 atoms, 60 k-points, cell with vacuum) on 16 vCPUs, summing to 42 min.", "Together these used 18 vCPU-hours.", "These runs were for 5 cuts of its faces together."]}}